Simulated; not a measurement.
{"material": "Ti(0001) on Li₂O(111) (antifluorite structure)", "family": "metal films on oxides and halides", "design": {"metal": "Ti(0001)", "substrate": "Li2O(111)"}, "interface": "Ti(0001) on Li₂O(111) (antifluorite structure)", "metal_structure": "hcp", "model": "A clean film on a clean face, at 0 K. It is strained to a common cell with at least six of its atoms to a layer, and never to a smaller one or a multiple of that, even where the two lattices match, so it usually meets the face at many different sites. The work of adhesion is the work to part them, or twice the metal's surface energy if that is less. The contact angle follows from it by the Young–Dupré equation.", "method": "r²SCAN+rVV10 with PAW at 450 eV, in the DFT code. The learned potential PET-MAD searched for the face's reconstruction and the film's placing, and DFT relaxed the lowest that it found, with the ceramic's lower half held and the film's outer layers rigid. There is no dipole correction. Each material's crystal and surface energy, and an insulator's band edges, were calculated once beforehand, and aren't among this design's timed runs.", "check_against_measurements": {"summary": "The work of adhesion was compared with published wetting, mostly read at second hand (Harding 1970, Ogino 1973, Li 1992, Gladkikh 2015, and others). Nearly all is of liquid drops, whose works were divided by 0.78, the median ratio of the liquids' measured tensions to the calculated surface energies. On 46 pairs, changes were 0.73 J/m² off, against 0.84 for predicting none, but changes of substrate alone were no better than predicting none, and Fe, Co and Ni on silica came out about 1 J/m² too low. So the least change is supported only for a change of metal. A single contact angle, fitted to all pairs, does better, at 0.60. Pairs that reacted in the laboratory were left out, though some are allowed here, such as Ti on MgO. The angle was not scored, and the height and the barrier are unchecked. Three pairs that were found later, on Y₂O₃ and BaTiO₃, were missed by 0.4 to 0.6 J/m², and leave those figures nearly as they are. Only 16 of the listed crystals were compared, so the rest are unchecked, as are films of Sb, Bi and compounds.", "properties": {"work of adhesion": {"bar": "missed, with an error in a change of 0.73 J/m² where at most 0.45 was allowed, and 73% of signs right where 80% were needed", "least_change_taken_as_resolved": "0.8 J/m²"}}, "failed": {"a work of adhesion's change between two substrates": "an error in a change of 0.68 J/m², against a bar of 0.45 and 0.60 for predicting no change"}}, "known_limit": "The work to part is the strained film's, while the metal's surface energy is the unstrained one. The contact angle, the cap on the work of adhesion and any interface energy therefore mix the two, and may be biased where the strain changes the film's area by over 5%, as it does in this cell. The size of that bias wasn't calculated.", "work_of_adhesion_J_per_m2": 1.15, "work_to_part_J_per_m2": 1.15, "work_to_part_before_sides_relax_J_per_m2": 2.55, "work_to_part_by_PET_MAD_J_per_m2": 0.93, "given_back_as_sides_relax_J_per_m2": {"film": 0.25, "ceramic": 1.15}, "contact_angle_degrees": 121, "metal_surface_energy_J_per_m2": 2.4, "ceramic_surface_energy_mean_of_both_faces_J_per_m2": 0.76, "first_layer_above_highest_ceramic_atom_angstrom": 2.51, "first_layer_to_nearest_ceramic_atom": {"Ti–Li": {"least_angstrom": 2.7, "mean_angstrom": 2.99, "film_atoms": 9, "film_atoms_near_the_least": 7, "near_means_within_angstrom": 0.35}, "Ti–O": {"least_angstrom": 1.87, "mean_angstrom": 3.43, "film_atoms": 9, "film_atoms_near_the_least": 2, "near_means_within_angstrom": 0.35}}, "in_the_top_angstrom_of_a_cell_of_the_bare_face": "1 Li and 1 O", "area_angstrom2": 63.1, "film_principal_strains": [-0.0284, -0.0284], "angle_as_laid_between_film_shortest_in_plane_bond_and_face_shortest_repeat_degrees": 19.1, "k_mesh": [4, 4, 1], "electron_barrier_with_HSE06_edges_eV": 3.49, "ceramic_HSE06_gap_on_its_mesh_eV": 6.67, "barrier_range_over_the_middle_atoms_eV": 0.77, "barrier_definition": "The bulk's HSE06 conduction edge, lined up on the electrostatic potential at the slab's middle atoms, less the slab's r²SCAN+rVV10 Fermi level. The range is the span of those atoms' line-ups. That span is between single sites of a thin, relaxed slab, and isn't the mean's error. In 173 test designs the innermost atoms alone moved the mean by at most about 0.25 eV.", "bulk_HSE06_and_r2SCAN_edges_seconds_on_16_CPUs": 6, "structure_relaxed_by_PET_MAD": {"cell_angstrom": [[-1.613, 8.381, 0.0], [-6.452, -5.587, 0.0], [0.0, 0.0, 30.4]], "elements": ["Li", "Li", "Li", "Li", "Li", "Li", "Li", "O", "O", "O", "O", "O", "O", "O", "Li", "Li", "Li", "Li", "Li", "Li", "Li", "Li", "Li", "Li", "Li", "Li", "Li", "Li", "O", "O", "O", "O", "O", "O", "O", "Li", "Li", "Li", "Li", "Li", "Li", "Li", "Li", "Li", "Li", "Li", "Li", "Li", "Li", "O", "O", "O", "O", "O", "O", "O", "Li", "Li", "Li", "Li", "Li", "Li", "Li", "Li", "Li", "Li", "Li", "Li", "Li", "Li", "O", "O", "O", "O", "O", "O", "O", "Li", "Li", "Li", "Li", "Li", "Li", "Li", "Ti", "Ti", "Ti", "Ti", "Ti", "Ti", "Ti", "Ti", "Ti", "Ti", "Ti", "Ti", "Ti", "Ti", "Ti", "Ti", "Ti", "Ti", "Ti", "Ti", "Ti", "Ti", "Ti", "Ti", "Ti", "Ti", "Ti", "Ti", "Ti", "Ti", "Ti", "Ti", "Ti", "Ti", "Ti", "Ti"], "positions_angstrom": [[-3.231, 1.859, 5.5], [-1.618, 4.652, 5.5], [-6.456, 1.859, 5.5], [-1.618, -0.935, 5.5], [-6.456, -3.728, 5.5], [-4.844, -0.935, 5.5], [-4.844, 4.652, 5.5], [-4.842, 0.928, 6.133], [-3.229, 3.721, 6.133], [-1.616, 6.515, 6.133], [-3.229, -1.866, 6.133], [-1.616, 0.928, 6.133], [-6.455, -1.866, 6.133], [-6.455, 3.721, 6.133], [-6.456, -0.002, 6.797], [-4.843, 2.791, 6.797], [-3.23, 5.585, 6.797], [-4.843, -2.796, 6.797], [-3.23, -0.002, 6.797], [-1.618, 2.791, 6.797], [-0.005, -0.002, 6.797], [-4.839, 0.929, 8.118], [-3.226, 3.723, 8.118], [-1.613, 6.516, 8.118], [-3.226, -1.864, 8.118], [-1.613, 0.929, 8.118], [-6.452, -1.864, 8.118], [-6.452, 3.723, 8.118], [-6.45, 0.0, 8.782], [-4.837, 2.794, 8.782], [-3.224, 5.588, 8.782], [-4.837, -2.793, 8.782], [-3.224, 0.0, 8.782], [-1.611, 2.794, 8.782], [-8.062, 2.794, 8.782], [-3.226, 1.862, 9.442], [-1.613, 4.656, 9.442], [-6.452, 1.862, 9.442], [-1.613, -0.931, 9.442], [-6.452, -3.725, 9.442], [-4.839, -0.931, 9.442], [-4.839, 4.656, 9.442], [-6.466, -0.042, 10.727], [-4.842, 2.81, 10.768], [-3.214, 5.57, 10.75], [-4.884, -2.797, 10.735], [-3.206, 0.021, 10.717], [-1.572, 2.829, 10.778], [-0.005, -0.004, 10.76], [-3.263, 1.854, 11.478], [-1.603, 4.648, 11.431], [-6.433, 1.835, 11.47], [-1.625, -0.942, 11.448], [-6.451, -3.726, 11.429], [-4.807, -0.913, 11.403], [-4.851, 4.693, 11.471], [-4.838, 0.872, 11.925], [-3.236, 3.728, 12.092], [-1.594, 6.451, 12.052], [-3.272, -1.828, 11.909], [-1.645, 0.965, 12.053], [-6.333, -1.786, 12.202], [-6.47, 3.735, 12.071], [-3.147, 1.925, 13.52], [-1.638, 4.618, 13.407], [-6.595, 1.917, 13.423], [-1.388, -0.827, 13.338], [-6.5, -3.747, 13.372], [-4.868, -0.915, 14.335], [-4.885, 4.55, 13.439], [-4.652, 0.898, 15.064], [-3.267, 3.75, 14.041], [-1.648, 6.499, 14.028], [-3.424, -1.937, 15.094], [-1.581, 0.917, 14.0], [-6.478, -1.852, 14.145], [-6.474, 3.68, 14.015], [-6.861, -0.008, 15.101], [-4.852, 2.982, 15.033], [-3.161, 5.492, 14.971], [-5.132, -3.109, 15.009], [-2.77, 0.113, 15.124], [-1.541, 2.825, 14.946], [-6.417, -5.573, 14.978], [-11.667, 0.849, 16.956], [-7.6, 4.523, 17.968], [-11.498, -1.927, 17.982], [-9.729, 2.702, 17.946], [-7.045, 1.746, 17.974], [-12.63, 3.648, 16.938], [-9.158, -0.066, 17.987], [-7.977, 7.259, 17.906], [-10.392, 5.4, 17.918], [-7.091, 6.054, 20.19], [-9.324, 4.236, 20.19], [-6.625, 3.285, 20.237], [-11.584, 2.349, 19.792], [-8.772, 1.439, 20.219], [-7.683, 8.864, 20.147], [-10.903, -0.378, 20.095], [-9.819, 6.997, 20.123], [-12.008, 5.097, 20.067], [-11.974, 0.812, 22.586], [-7.673, 4.537, 22.586], [-11.437, -1.982, 22.586], [-9.824, 2.674, 22.586], [-7.136, 1.743, 22.586], [-12.512, 3.606, 22.586], [-9.286, -0.119, 22.586], [-8.211, 7.33, 22.586], [-10.361, 5.468, 22.586], [-7.136, 6.089, 24.9], [-9.286, 4.226, 24.9], [-6.598, 3.295, 24.9], [-11.437, 2.364, 24.9], [-8.749, 1.433, 24.9], [-7.673, 8.882, 24.9], [-10.899, -0.43, 24.9], [-9.824, 7.02, 24.9], [-11.974, 5.158, 24.9]]}, "structure_relaxed_by_DFT": {"cell_angstrom": [[-1.613, 8.381, 0.0], [-6.452, -5.587, 0.0], [0.0, 0.0, 30.4]], "elements": ["Li", "Li", "Li", "Li", "Li", "Li", "Li", "O", "O", "O", "O", "O", "O", "O", "Li", "Li", "Li", "Li", "Li", "Li", "Li", "Li", "Li", "Li", "Li", "Li", "Li", "Li", "O", "O", "O", "O", "O", "O", "O", "Li", "Li", "Li", "Li", "Li", "Li", "Li", "Li", "Li", "Li", "Li", "Li", "Li", "Li", "O", "O", "O", "O", "O", "O", "O", "Li", "Li", "Li", "Li", "Li", "Li", "Li", "Li", "Li", "Li", "Li", "Li", "Li", "Li", "O", "O", "O", "O", "O", "O", "O", "Li", "Li", "Li", "Li", "Li", "Li", "Li", "Ti", "Ti", "Ti", "Ti", "Ti", "Ti", "Ti", "Ti", "Ti", "Ti", "Ti", "Ti", "Ti", "Ti", "Ti", "Ti", "Ti", "Ti", "Ti", "Ti", "Ti", "Ti", "Ti", "Ti", "Ti", "Ti", "Ti", "Ti", "Ti", "Ti", "Ti", "Ti", "Ti", "Ti", "Ti", "Ti"], "positions_angstrom": [[-3.231, 1.859, 5.5], [-1.618, 4.652, 5.5], [-6.456, 1.859, 5.5], [-1.618, -0.935, 5.5], [-6.456, -3.728, 5.5], [-4.844, -0.935, 5.5], [-4.844, 4.652, 5.5], [-4.842, 0.928, 6.133], [-3.229, 3.721, 6.133], [-1.616, 6.515, 6.133], [-3.229, -1.866, 6.133], [-1.616, 0.928, 6.133], [-6.455, -1.866, 6.133], [-6.455, 3.721, 6.133], [-6.456, -0.002, 6.797], [-4.843, 2.791, 6.797], [-3.23, 5.585, 6.797], [-4.843, -2.796, 6.797], [-3.23, -0.002, 6.797], [-1.618, 2.791, 6.797], [-0.005, -0.002, 6.797], [-4.839, 0.929, 8.118], [-3.226, 3.723, 8.118], [-1.613, 6.516, 8.118], [-3.226, -1.864, 8.118], [-1.613, 0.929, 8.118], [-6.452, -1.864, 8.118], [-6.452, 3.723, 8.118], [-6.45, 0.0, 8.782], [-4.837, 2.794, 8.782], [-3.224, 5.588, 8.782], [-4.837, -2.793, 8.782], [-3.224, 0.0, 8.782], [-1.611, 2.794, 8.782], [-8.062, 2.794, 8.782], [-3.226, 1.862, 9.442], [-1.613, 4.656, 9.442], [-6.452, 1.862, 9.442], [-1.613, -0.931, 9.442], [-6.452, -3.725, 9.442], [-4.839, -0.931, 9.442], [-4.839, 4.656, 9.442], [-6.473, -0.042, 10.728], [-4.846, 2.812, 10.775], [-3.215, 5.566, 10.765], [-4.888, -2.804, 10.739], [-3.2, 0.02, 10.721], [-1.561, 2.83, 10.783], [-0.016, -0.003, 10.775], [-3.271, 1.85, 11.456], [-1.606, 4.649, 11.412], [-6.44, 1.83, 11.464], [-1.635, -0.942, 11.441], [-6.454, -3.728, 11.413], [-4.808, -0.913, 11.366], [-4.86, 4.686, 11.453], [-4.842, 0.87, 11.916], [-3.224, 3.697, 12.101], [-1.594, 6.455, 12.072], [-3.283, -1.828, 11.92], [-1.665, 0.986, 12.08], [-6.305, -1.766, 12.221], [-6.487, 3.716, 12.083], [-3.201, 1.893, 13.615], [-1.644, 4.624, 13.389], [-6.596, 1.9, 13.495], [-1.395, -0.813, 13.352], [-6.487, -3.731, 13.376], [-4.881, -0.859, 14.468], [-4.886, 4.493, 13.412], [-4.57, 0.958, 15.155], [-3.27, 3.748, 14.028], [-1.672, 6.489, 14.029], [-3.422, -1.91, 15.21], [-1.586, 0.93, 13.999], [-6.463, -1.832, 14.123], [-6.48, 3.696, 14.02], [-7.017, -0.108, 15.187], [-4.842, 3.025, 15.106], [-3.208, 5.486, 14.95], [-5.111, -3.079, 15.009], [-2.691, 0.127, 15.223], [-1.53, 2.84, 14.91], [-6.451, -5.526, 14.988], [-11.684, 0.858, 17.068], [-7.579, 4.541, 17.904], [-11.448, -1.943, 18.057], [-9.707, 2.722, 18.018], [-7.053, 1.744, 17.868], [-12.615, 3.674, 17.026], [-9.169, -0.077, 17.908], [-8.079, 7.278, 17.95], [-10.371, 5.425, 17.847], [-7.019, 6.032, 20.113], [-9.253, 4.329, 20.143], [-6.666, 3.274, 20.175], [-11.548, 2.343, 19.939], [-8.676, 1.38, 20.168], [-7.617, 8.944, 20.084], [-10.858, -0.3, 20.061], [-9.878, 6.988, 20.104], [-11.918, 5.033, 20.044], [-11.961, 0.807, 22.552], [-7.66, 4.532, 22.552], [-11.424, -1.987, 22.552], [-9.811, 2.669, 22.552], [-7.122, 1.738, 22.552], [-12.499, 3.6, 22.552], [-9.273, -0.124, 22.552], [-8.198, 7.325, 22.552], [-10.348, 5.463, 22.552], [-7.122, 6.084, 24.865], [-9.273, 4.221, 24.865], [-6.585, 3.29, 24.865], [-11.424, 2.359, 24.865], [-8.735, 1.428, 24.865], [-7.66, 8.877, 24.865], [-10.886, -0.435, 24.865], [-9.811, 7.015, 24.865], [-11.961, 5.152, 24.865]]}, "notes_on_the_results": {"warnings": ["The ceramic's top, from which the height is taken, is at its highest Li, and 0.53 Å above the bare face's. Of the atoms in its outer 1 Å, 8 of 8 Li have risen by 0.22 to 1.07 Å and 2 of 7 O have risen by 1.09 to 1.14 Å. The rest have kept their heights within 0.1 Å."]}, "run_times": ["search of a film's placings with PET-MAD (120 atoms): 184 s on 16 vCPUs (AMD EPYC).", "r²SCAN+rVV10 relaxation of a slab, 5 runs (36 to 120 atoms): 31 to 810 s each on 16 vCPUs (AMD EPYC, Intel Xeon).", "r²SCAN+rVV10 levels of a slab (120 atoms): 70 s on 16 vCPUs (AMD EPYC)."]}